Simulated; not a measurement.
{"formula": "LiNiPO4", "space_group": "Pnma", "property": "relaxed structure and ground state", "method": {"name": "vdW-DF-cx", "program": "VASP 6.6.1", "in_general": "The crystal is relaxed with density functional theory in VASP, a plane-wave PAW code, using vdW-DF-cx, a nonlocal van der Waals functional, with spin. DFT starts from a learned potential's guess (PET-MAD or PET-OMat) where that lies near the starting structure, and from the starting structure too where the guess goes far. A few collinear magnetic orders are tried wherever a moment survives, and the relaxation keeps the starting symmetry unless such an order lowers it. All this is at 0 K, for perfectly ordered crystals, without zero-point energy, spin–orbit coupling or a Hubbard U. VASP gives the energies, forces and stresses, and our own optimiser moves the atoms and the cell, with the stress corrected for the finite cutoff.", "caveats": ["This functional's exchange is a GGA's, which makes a magnetic insulator's gap far too narrow, or closes it. In our test rev-vdW-DF2 gave NiCl₂ 1.0 eV, where HSE06 gave 4.2."]}, "notes": ["This functional's exchange is a GGA's, which makes a magnetic insulator's gap far too narrow, or closes it. In our test rev-vdW-DF2 gave NiCl₂ 1.0 eV, where HSE06 gave 4.2."], "values": {"volume_Å3_per_atom": 9.74, "density_g_per_cm3": 3.91, "formation_energy_eV_per_atom": -1.919, "band_gap_eV": 1.29, "least_direct_gap_eV": 1.35, "magnetic_order": "antiferromagnetic", "net_spin_moment_μB_per_formula_unit": 0.0, "largest_atomic_spin_moment_μB": 1.53}, "structure": {"cell": {"a": 9.969, "b": 5.84, "c": 4.684}, "sites": [["Li", "4a", 0, 0, 0], ["Ni", "4c", 0.2263, 0.25, 0.4877], ["P", "4c", 0.4057, 0.25, 0.9215], ["O", "4c", 0.0503, 0.25, 0.7025], ["O", "4c", 0.403, 0.25, 0.2487], ["O", "8d", 0.1674, 0.5399, 0.2782]], "relaxed_in": "vdW-DF-cx", "starting_structure": "a measured one from the Crystallography Open Database", "before_relaxation": {"space_group": "Pnma", "cell": {"a": 10.032, "b": 5.854, "c": 4.677}, "sites": [["Li", "4a", 0, 0, 0], ["Ni", "4c", 0.2244, 0.25, 0.4825], ["P", "4c", 0.4057, 0.25, 0.9167], ["O", "4c", 0.0508, 0.25, 0.6978], ["O", "4c", 0.3992, 0.25, 0.2427], ["O", "8d", 0.1668, 0.5439, 0.2783]]}}, "measured": ["Measured at an unlisted temperature: a = 10.032 Å, b = 5.854 Å and c = 4.677 Å (Abrahams and Easson, Acta Crystallographica C, 1993; COD 2001689). The relaxed volume is 0.7% smaller. In the measured cell, the relaxed fractional coordinates put every atom within 0.05 Å of its measured place."], "notes_on_the_results": {"notes": ["Relaxed LiNiPO₄: space group Pnma, 28 atoms in the primitive cell, 9.74 Å³ per atom, 3.91 g/cm³", "Neighbours: Li has 6 O (2 at 2.08, 2 at 2.11 and 2 at 2.13 Å) [LiO₆ octahedron, angles 73 to 107°]. Ni has 6 O at 2.02 to 2.12 Å [NiO₆ octahedron, angles 71 to 112°]. P has 4 O (1 at 1.53, 1 at 1.55 and 2 at 1.58 Å). O1 has 1 P at 1.55 Å, 1 Ni at 2.02 Å and 2 Li at 2.08 Å. O2 has 1 P at 1.53 Å, 1 Ni at 2.09 Å and 2 Li at 2.11 Å. O3 has 1 P at 1.58 Å, 2 Ni at 2.04 and 2.12 Å and 1 Li at 2.13 Å. The shortest Li–Li distance is 2.92 Å, Li–Ni 3.10 Å and Ni–Ni 3.77 Å.", "Formation energy: −1.919 eV per atom, from bcc Li (space group Im-3m), ferromagnetic fcc Ni (space group Fm-3m), black P (space group Cmce; measured enthalpies usually start from red P or else from white P, which lies higher) and O₂ molecules.", "Magnetism: antiferromagnetic, with no net moment. Spins are opposed in all of the Ni–Ni pairs at 3.77 Å and in none at 4.68 Å. The spins form alternating (010) layers, 2.9 Å apart. The moments within atomic spheres, whose radii are about 0.4 of each atom's shortest bond and so grow with it, are Ni ±1.53, O1 ±0.05, O2 ±0.04 μB.", "This is the lowest state found from 13 collinear starts. On the structure relaxed from parallel spins, rougher runs with fewer k-points give the states these energies in meV per Ni, by the share of Ni–Ni pairs that are opposed: this order (all at 3.77 Å, none at 4.68 Å and none at 5.46 Å), −33; half at 3.77 Å, all at 4.68 Å and half at 5.46 Å, −24; half at 3.77 Å, none at 4.68 Å and none at 5.46 Å, −24; half at 3.77 Å, all at 4.68 Å and all at 5.46 Å, −24; parallel, 0. With each relaxed and with the full k-points, this state lies 34 meV per Ni below parallel spins. The list leaves out further states, from −23 up.", "Band gap (vdW-DF-cx): 1.29 eV, indirect, from Γ to the zone-boundary point k = (0, 0.5, 0.5). The least direct gap is 1.35 eV, at the zone-boundary point k = (0, 0.5, 0.5). Here k is in the reciprocal axes of the conventional cell."]}, "run_times": {"this_calculation": ["The learned potential PET-OMat, first guess at the structure, which DFT may not use (28 atoms): 10 s on 4 vCPUs (AMD EPYC).", "VASP, vdW-DF-cx single point, 19 runs: from 61 s (28 atoms, 18 k-points, light settings) to 12 min (56 atoms, 8 k-points, spin-polarised, light settings) on 32 vCPUs, summing to 77 min.", "The learned potential PET-OMat, finite-difference Hessian to precondition DFT's relaxation, 2 runs (28 atoms): 11 to 13 s each on 4 vCPUs (AMD EPYC).", "VASP, vdW-DF-cx relaxation, 2 runs (28 atoms, 16 k-points, spin-polarised): 7.7 min (4 steps) and 11 min (3 steps) on 32 vCPUs.", "VASP, vdW-DF-cx single point with band energies (28 atoms, 105 k-points, bands at 108 k-points, spin-polarised): 15 min on 32 vCPUs (AMD EPYC).", "Together these used 59 vCPU-hours."]}}